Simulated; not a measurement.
{"formula": "Pd2Bi5", "space_group": "C2/c", "property": "electric field gradients and quadrupole couplings", "method": {"name": "r²SCAN+rVV10", "program": "our DFT code", "known_error": "In our tests on 74 crystals, 83 quadrupole couplings of various elements lay typically 10% from the measured ones, and within 25% four times in five, though small ones can be far off."}, "notes": ["The gradients are for atoms at rest. Vzz is the tensor's principal value of largest size. A coupling is the size of eQVzz/h, for the isotope's tabulated quadrupole moment Q (Stone, IAEA, INDC(NDS)-0833, 2021, and for Bi arXiv:2503.19488). A site's number counts its element's sites in the structure's order. The gradients are calculated with harder PAW data than usual, which can change the gradients at elements other than Bi by about a tenth.", "Spin–orbit coupling is left out, which can move the gradients at and beside Bi. In our tests it moved some heavy elements' by next to nothing, and Bi's in Bi₂Se₃ by over half.", "The gradient at Pd is what is left of large parts that cancel. In our repeats of gradients over 0.3 × 10²¹ V/m² that passed our other checks, our DFT code's and VASP's sizes differed by over a quarter at 3 of 36 sites of Pd and 12 of 55 of Pt."], "caution": "Some of these results are doubtful; see the notes after them.", "values": {"sites": {"Pd": {"Vzz_1e21_V_per_m2": -0.71, "asymmetry": 0.99, "isotope": "105Pd", "quadrupole_coupling_size_MHz": 11.4, "highest_NQR_line_MHz": 3.01}, "Bi1": {"Vzz_1e21_V_per_m2": -17.2, "asymmetry": 0.23, "Vzz_axis": "at 30° to its shortest bond (to Pd)", "isotope": "209Bi", "quadrupole_coupling_size_MHz": 176, "highest_NQR_line_MHz": 29.2}, "Bi2": {"Vzz_1e21_V_per_m2": 30.2, "asymmetry": 0.32, "Vzz_axis": "at 81° to its shortest bond (to Pd)", "isotope": "209Bi", "quadrupole_coupling_size_MHz": 308, "highest_NQR_line_MHz": 50.9}, "Bi3": {"Vzz_1e21_V_per_m2": -8.29, "asymmetry": 0.69, "Vzz_axis": "at 73° to its shortest bond (to Pd)", "isotope": "209Bi", "quadrupole_coupling_size_MHz": 84.6, "highest_NQR_line_MHz": 13.5}}}, "structure": {"cell": {"a": 15.358, "b": 7.015, "c": 6.823, "beta": 100.97}, "sites": [["Pd", "8f", 0.1066, 0.2398, 0.0832], ["Bi", "4e", 0, 0.9488, 0.25], ["Bi", "8f", 0.0913, 0.3765, 0.4638], ["Bi", "8f", 0.2134, 0.1004, 0.7923]], "relaxed_in": "r²SCAN+rVV10", "starting_structure": "a calculated one from the Alexandria database"}, "ground_state": {"method": "r²SCAN+rVV10", "program": "our DFT code", "energy_above_hull_meV_per_atom": 77, "magnetic_order": "none"}, "notes_on_the_results": {"notes": ["At Bi1, a coarser mesh of k-points changes the gradient by 5%.", "By Löwdin's projections, Bi1's p orbital along the axis of Vzz holds 1.05 electrons, and the two across it 1.00 each on average; Bi2's p orbital along the axis of Vzz holds 0.96 electrons, and the two across it 1.05 each on average; Bi3's p orbital along the axis of Vzz holds 1.06 electrons, and the two across it 1.01 each on average. These counts move charge from anions to cations, so they compare only between sites with like neighbours, and to about 0.03 electron. In our tests an imbalance of under 0.2 electron followed the gradient poorly.", "At Pd, a coarser mesh of k-points may change the gradient by up to a quarter, or by 0.04 × 10²¹ V/m² where it is small.", "Where the asymmetry is near 1, Vzz's sign and axis say little."]}, "run_times": {"this_property": ["Our DFT code, r²SCAN+rVV10 single point with electric field gradients, 2 runs (14 atoms, 800 eV cutoff): 68 s (300 k-points) and 3.9 min (576 k-points) on 16 vCPUs (Intel Xeon).", "Our DFT code, r²SCAN+rVV10 single point (14 atoms, 300 k-points): 46 s on 16 vCPUs (Intel Xeon).", "Together these used 92 vCPU-minutes."]}}